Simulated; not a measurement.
{"formula": "YMnW2O8", "space_group": "P1", "property": "relaxed structure and formation energy", "method": {"name": "r²SCAN+U (U = 1.7 eV on Mn and 3 eV on W)", "program": "dft", "known_error": "On oxides and halides with a U in our tests, it missed measured formation enthalpies by 0.03 eV per atom and volumes by 1% on average. Its competing phases and elements may have used any of our builds. Put on one zero, their energies agreed within 0.13 meV per atom in nine of ten, but about one magnetic run in fifty ended in another state."}, "notes": ["A learned potential took the relaxation's first steps, and DFT finished it. No distortion of lower symmetry was looked for, except any that an order of spins or orbitals brings, so the crystal may be unstable against one.", "The values with spin–orbit coupling rest on a further run, with no atom moved and the spins started along c. All the others leave it out.", "The hull is built from a list of measured and predicted phases of these elements, in the same method. Most of those were relaxed by a learned potential and then loosely by DFT, which in a few left the potential's cell as it was.", "The energies of the metals with a U, and of O₂, F₂ and Cl₂, each have a shift that is fitted to measured formation enthalpies.", "A label such as W1 counts that element's sites, in the structure's order.", "The formation energy is relative to hcp Y (ferromagnetic in r²SCAN, unlike the real metal; the moments lower that metal by about 40 meV per Y atom), Mn's fitted energy, W's fitted energy and O₂'s fitted energy.", "Our list of phases has no other structure of this formula, so none was compared.", "Its gap is called direct or indirect in the zone of the magnetic cell, which is twice as large as the crystal's primitive cell and folds its bands.", "The formation energy isn't corrected for spin–orbit coupling.", "The gap in r²SCAN+U may be too narrow, but a U on Mo or W can also open a gap in a crystal that is really a metal.", "The magnetic orders were compared without spin–orbit coupling, which is strong on W, and can change which is lowest.", "r²SCAN+U can choose the wrong magnetic order, or give one to a crystal that really has none."], "caution": "Some of these results are doubtful; see the notes after them.", "structure": {"cell": {"a": 5.148, "b": 5.76, "c": 6.102, "alpha": 67.38, "beta": 65.44, "gamma": 87.18}, "sites": [["Y", "1a", 0, 0, 0], ["Mn", "1a", 0.5315, 0.6026, 0.9559], ["W", "1a", 0.2517, 0.6356, 0.5302], ["W", "1a", 0.784, 0.2951, 0.5034], ["O", "1a", 0.18, 0.4208, 0.3323], ["O", "1a", 0.2509, 0.904, 0.2599], ["O", "1a", 0.2579, 0.7501, 0.7867], ["O", "1a", 0.3818, 0.2985, 0.7214], ["O", "1a", 0.696, 0.6463, 0.3257], ["O", "1a", 0.7601, 0.1862, 0.2796], ["O", "1a", 0.7714, -0.0145, 0.759], ["O", "1a", 0.8632, 0.4446, 0.7592]], "relaxed_in": "r²SCAN+U (U = 1.7 eV on Mn and 3 eV on W)", "before_relaxation": {"source": "a calculated one from the Alexandria database", "space_group": "P1", "cell": {"a": 5.274, "b": 5.972, "c": 6.068, "alpha": 69.67, "beta": 65.29, "gamma": 88.52}, "sites": [["Y", "1a", 0, 0, 0], ["Mn", "1a", 0.5236, 0.6541, 0.9498], ["W", "1a", 0.2394, 0.6387, 0.5226], ["W", "1a", 0.7674, 0.3209, 0.496], ["O", "1a", 0.1661, 0.432, 0.3197], ["O", "1a", 0.2482, 0.8971, 0.2427], ["O", "1a", 0.2507, 0.7677, 0.7766], ["O", "1a", 0.3545, 0.3164, 0.7086], ["O", "1a", 0.6839, 0.6528, 0.2983], ["O", "1a", 0.7591, 0.1955, 0.2677], ["O", "1a", 0.763, 0.0296, 0.7534], ["O", "1a", 0.8328, 0.4996, 0.7301]]}}, "values": {"formation_energy_eV_per_atom": -2.551, "energy_above_hull_meV_per_atom": 70, "band_gap_eV": 1.85, "gap_is_direct": false, "least_direct_gap_eV": 1.89, "density_g_per_cm3": 7.05, "volume_Å3_per_atom": 12.55, "magnetic_order": "antiferromagnetic", "kind_of_order_is_decided_in_this_method": false, "net_moment_μB_per_formula_unit": 0.0, "band_gap_with_spin_orbit_eV": 1.76, "dimensions_of_bonding": 3, "is_polar": true, "nearest_neighbours_Å": {"W–O": 1.75, "Mn–O": 2.04, "Y–O": 2.24}, "neighbours": {"Y": "7 O (6 at 2.24 to 2.33 and 1 at 2.65 Å)", "Mn": "5 O (4 at 2.04 to 2.20 and 1 at 2.81 Å) [3 more O at 2.92 to 3.01 Å]", "W1": "6 O at 1.78 to 2.17 Å [WO₆ octahedron, uneven bonds, angles 70 to 111°]", "W2": "6 O at 1.75 to 2.22 Å [WO₆ octahedron, uneven bonds, angles 74 to 102°]", "O1": "2 W at 1.89 and 2.17 Å and 1 Mn at 2.13 Å", "O2 and O6": "1 W at 1.75 to 1.78 Å and 1 Y at 2.26 to 2.33 Å", "O3 and O7": "1 W at 1.85 to 1.93 Å, 1 Mn at 2.05 to 2.20 Å and 1 Y at 2.26 to 2.31 Å", "O4": "2 W at 1.94 and 2.09 Å and 1 Y at 2.24 Å", "O5": "2 W at 2.03 and 2.09 Å, 1 Y at 2.27 Å and 1 Mn at 2.81 Å", "O8": "2 W at 1.97 and 2.22 Å, 1 Mn at 2.04 Å and 1 Y at 2.65 Å"}, "shortest_distances_of_other_pairs_Å": {"Mn–W": 3.27, "W–W": 3.27, "Y–W": 3.46, "Y–Mn": 3.47}, "lowest_mixture_of_other_formulas": [{"formula": "MnWO4", "space_group": "P2/c", "share_of_atoms": 0.5, "formation_energy_eV_per_atom": -2.255, "structure_is_from": "the Materials Project"}, {"formula": "Y2WO6", "space_group": "P2/c", "share_of_atoms": 0.375, "formation_energy_eV_per_atom": -3.321, "structure_is_from": "the Materials Project"}, {"formula": "WO2", "space_group": "P4_2/mnm", "share_of_atoms": 0.125, "formation_energy_eV_per_atom": -1.988, "structure_is_from": "the Materials Project"}], "energy_above_that_mixture_meV_per_atom": 70}, "notes_on_the_results": {"notes": ["Through its 7 O, Y shares edges with 1 Mn and 2 W, and corners with 2 Mn and 6 W. Through its 5 O, Mn shares edges with 1 Y and 1 W, and corners with 2 Y and 6 W. Through its 6 O, W1 shares edges with 1 Y, 1 Mn and 2 W, and corners with 3 Y and 2 Mn. Through its 6 O, W2 shares edges with 1 Y and 2 W, and corners with 3 Y and 4 Mn.", "The magnetic order is undecided, since the lowest states are too close to rank with confidence.", "The gap depends on the order: in r²SCAN+U and on the same k-points, another state, with a net moment of 4.0 μB per formula unit, has a gap that is 0.06 eV narrower.", "Occupations of the d shells' natural orbitals, out of 1 for each spin, with U = 1.7 eV on Mn and 3 eV on W: Mn, majority 1.00, 0.99 × 2, 0.98 × 2 and minority 0.09, 0.07, 0.04, 0.03 × 2; W1, majority 0.97, 0.38, 0.34, 0.32, 0.28 and minority 0.36, 0.34, 0.30, 0.27, 0.20; W2, majority 0.40, 0.38, 0.35, 0.34, 0.33 and minority 0.39, 0.38, 0.34 × 2, 0.32.", "The electrons with a U may settle in several states, and this is the lowest that a search found in this cell."]}, "run_times": {"relaxation_and_ground_state": ["The learned potential PET-OMat, first guess at the structure, which DFT may not use (12 atoms): 10 s on 4 vCPUs (Intel Xeon).", "r²SCAN+U single point, 10 runs (spin-polarised): from 15 s (12 atoms, 48 k-points, light settings) to 27 s (12 atoms, 64 k-points) on 4 vCPUs (AMD EPYC), summing to 3.3 min.", "r²SCAN+U single point, 17 runs (spin-polarised): from 9 s (24 atoms, 24 k-points, light settings) to 44 s (24 atoms, 144 k-points) on 16 vCPUs (AMD EPYC), summing to 5.1 min.", "r²SCAN+U search for the lowest filling of the orbitals, 2 runs (spin-polarised, light settings): 36 s (24 atoms, 12 k-points) and 77 s (12 atoms, 3×3×3 k-mesh) on 4 vCPUs (AMD EPYC).", "r²SCAN+U relaxation, 3 runs (spin-polarised): from 22 s (12 atoms, 64 k-points, 8 steps) to 30 s (24 atoms, 32 k-points, 9 steps) on 16 vCPUs (AMD EPYC), summing to 82 s.", "r²SCAN+U single point with band energies, 4 runs (24 atoms, spin-polarised): from 14 s (24 k-points, bands at 13 k-points) to 79 s (144 k-points, bands at 132 k-points) on 16 vCPUs (AMD EPYC), summing to 3.2 min.", "r²SCAN+U+SOC single point with band energies (24 atoms, 24 k-points, bands at 13 k-points): 44 s on 16 vCPUs (AMD EPYC).", "Together these used 3.1 vCPU-hours."]}}